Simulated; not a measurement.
{"formula": "Sr5Ti2N6", "space_group": "C2/c", "property": "point defect", "of": {"defect": "interstitial N"}, "method": {"name": "HSE06 supercell at one k-point, with the atoms held where r²SCAN left them after a search in PBEsol, and corrected for its size", "program": "VASP 6.6.1, with our DFT code for the band gap and the permittivities, and pydefect 0.10.1 for the correction"}, "notes": ["Charges from +1 to −3 were calculated, in a supercell of 78 atoms whose images lie 10.6 Å apart. There, at one mean-value k-point, away from Γ, VASP relaxed 18 defect structures with PBEsol, and then, with r²SCAN, the best at each charge that the defect held. A relaxation stops, often at its first step in the second functional, once it is predicted to gain under 4 meV more in the first or 8 meV in the second, and that gain is counted. One that runs out of steps may have up to 50 meV left. The size correction (after Kumagai and Oba) uses a static permittivity of 15.0 to 19.2 by axis.", "VASP then ran HSE06 on six of the defect's structures and on the perfect cell, with the atoms held. Those are the states that were stable in r²SCAN or might become so, and the hybrid hasn't tested any other charge. The valence-band top is the perfect cell's highest level, moved by r²SCAN's step from its k-point to the true top, and the gap of 2.6 eV is HSE06's by our DFT code.", "Each charge's spin was chosen at a k-point that splits degenerate levels, and in PBEsol unless another came close there, so a higher one may be the true one. Only its likeliest places were calculated, so a lower one may have been missed. Only the nearest neighbours are listed, so longer bonds may be left out.", "The remaining notes are on the crystal's structure and ground state.", "The gap in r²SCAN is typically 20 to 30% too narrow, by our tests."], "caution": "Some of these results are doubtful; see the notes after them.", "structure": {"cell": {"a": 10.581, "b": 6.826, "c": 13.593, "beta": 101.83}, "sites": [["Sr", "4e", 0, 0.1426, 0.25], ["Sr", "8f", 0.0402, 0.2371, 0.0012], ["Sr", "8f", 0.1559, 0.3812, 0.7213], ["Ti", "8f", 0.224, 0.3905, 0.4285], ["N", "8f", 0.0555, 0.4847, 0.3761], ["N", "8f", 0.1479, 0.0261, 0.6444], ["N", "8f", 0.2121, 0.1044, 0.4266]], "relaxed_in": "r²SCAN", "starting_structure": "a calculated one from the Materials Project"}, "values": {"host_band_gap_eV": 2.59, "stable_charges": [1, 0, -1, -3], "transition_levels": [{"charges": "+1/0", "above_valence_band_eV": 0.62, "below_conduction_band_eV": 1.97}, {"charges": "0/-1", "above_valence_band_eV": 1.67, "below_conduction_band_eV": 0.92}, {"charges": "-1/-3", "above_valence_band_eV": 2.36, "below_conduction_band_eV": 0.23}]}, "ground_state": {"method": "r²SCAN", "program": "our DFT code", "energy_above_hull_meV_per_atom": 35, "magnetic_order": "none"}, "notes_on_the_results": {"notes": ["As the Fermi level rises through the gap, the defect's charge goes from +1 to 0, then −1, then −3. (+1/0) lies 0.62 eV above the valence-band top and 1.97 eV below the conduction-band bottom. (0/−1) lies 1.67 eV above the valence-band top and 0.92 eV below the conduction-band bottom. (−1/−3) lies 2.36 eV above the valence-band top and 0.23 eV below the conduction-band bottom. It takes more than one electron at once (negative U), and there the charge −2 lies 0.99 eV higher.", "Counting from the valence-band top, the study from r²SCAN's energies, in the same gap, has (+1/0) at 0.67 eV; (0/−1) at 1.62 eV; (−1/−3) at 2.22 eV.", "At a charge of −3, it has 2 Ti at 1.90 Å and 2 Sr at 2.45 Å, and 2 N atoms have moved 0.9 Å away from it. At a charge of −1, it has 1 N at 1.42 Å. At a charge of 0, with one unpaired electron and 78% of the atoms' spin on two N, it has 1 N at 1.33 Å. At a charge of +1, it has 1 N at 1.26 Å.", "At a charge of +1, HSE06 leaves a force of 2.0 eV/Å, net of any in the perfect cell, on an atom, so that state might gain up to some tenths of an eV by relaxing.", "That near the conduction-band bottom, and at so high a charge, (−1/−3) may not lie in the gap at all, given the error of the correction for the cell's size.", "In r²SCAN another spin lay about as low at a charge of +1. The hybrid wasn't run with that spin, so such a charge may be more stable than it seems here.", "HSE06 often makes so wide a gap too narrow, by a few tenths of an eV or, in the widest, by over 2 eV, so levels may lie further from one edge or both than is given, and one just inside the true gap may be missed.", "The remaining notes are on the crystal's structure and ground state.", "The crystal lies 35 meV per atom above another structure of this formula, one built by analogy with a form of Ba₅Ti₂N₆, in space group P-1."], "on_the_method": {"known_error": "This sort of defect wasn't checked systematically, but donors' levels deeper than 0.1 eV were 0.3 eV from measured ones on average, and anion vacancies' 0.5 eV."}}, "run_times": {"this_property": ["Our DFT code, r²SCAN single point (26 atoms, 24 k-points): 22 s on 4 vCPUs (Intel Xeon).", "Our DFT code, HSE06 single point with band energies (26 atoms, 30 k-points, bands at 1 k-point): 3.3 min on 32 vCPUs (Intel Xeon).", "Our DFT code, r²SCAN single point with band energies (26 atoms, 42 k-points, bands at 4 k-points): 16 s on 16 vCPUs (Intel Xeon).", "Our DFT code, r²SCAN DFPT Γ-point phonons, permittivity and Born charges with their ground state (26 atoms, 32 k-points, further k-points of its own for the field's response): 3.8 min on 16 vCPUs (Intel Xeon).", "pydefect, finite-size charge corrections, 32 runs: 2 to 7 s each on 4 vCPUs, summing to 92 s.", "Its runs, timed or not, include those on the perfect crystal, and the semilocal search for the defect's structures."]}}